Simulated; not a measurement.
{"formula": "Zr2B", "space_group": "R3m", "property": "orbital make-up of the electronic states", "method": {"name": "r²SCAN, with Löwdin's projections of the states", "program": "our DFT code", "known_error": "In our tests on 61 crystals, our DFT code and VASP agreed within 0.05 eV on a centre and 1 point on a share nine times in ten, but another choice of orbitals often changes a share by 10 to 60% of itself, and typically moves a centre by 0.1 eV, or by 0.3 for an early metal's d and 0.7 for a metal's p."}, "notes": ["Our DFT code projects the states on free atoms' orbitals, made orthogonal by Löwdin's method, and our own script averages over energy, so counts and shares are approximate.", "A shell's centre is the mean energy of the middle 80% of its filled states, over all its element's atoms, and its marks are the means around their 10% and 90% points. Its count includes its share of the bonds, so a formally empty shell has one too.", "Energies are from the Fermi level, and states are counted down to −17 eV. A shell may have gaps between its marks, so its centre is a mean and needn't be a level. Weight in a distant band can pull a mark far out, and the centre too.", "Densities of states are of both spins, and are converged to about 5%, except beside narrow peaks and in dips. Those at the Fermi level are averaged over about 0.1 eV, so beside a steep edge they take in its tail.", "The rest of the states lies in shells that aren't named, such as most elements' outer s, or in no orbital, as between the atoms. Most metals' empty p shells aren't projected on, so their neighbours' counts and shares take in part of that weight."], "caution": "The crystal's structure or ground state is in some doubt; see the notes after the results.", "values": {"filled_shells": {"Zr 4d": {"electrons_per_atom": 3.0, "centre_eV": -1.66, "lower_mark_eV": -4.3, "upper_mark_eV": -0.4}, "B 2p": {"electrons_per_atom": 2.5, "centre_eV": -4.44, "lower_mark_eV": -8.8, "upper_mark_eV": -1.8}}, "states_at_the_fermi_level_per_eV_per_atom": 0.59, "mean_states_per_eV_per_atom_in_ranges_from_the_fermi_level": {"−1.5 to 0 eV": 0.77, "−0.3 to 0 eV": 0.65, "0 to 0.3 eV": 0.76, "0 to 1.5 eV": 0.78}, "shares_at_the_fermi_level_percent": {"Zr 4d": 87, "B 2p": 3, "the rest": 9}, "states_at_the_fermi_level_per_eV_per_atom_of_its_element": {"Zr 4d": 0.77, "B 2p": 0.057}}, "structure": {"cell": {"a": 3.209, "c": 34.51}, "sites": [["Zr", "3a", 0, 0, 0], ["Zr", "3a", 0, 0, 0.0997], ["Zr", "3a", 0, 0, 0.2532], ["Zr", "3a", 0, 0, 0.5132], ["B", "3a", 0, 0, 0.3833], ["B", "3a", 0, 0, 0.7165]], "relaxed_in": "r²SCAN", "starting_structure": "a calculated one from the Alexandria database"}, "ground_state": {"method": "r²SCAN", "program": "our DFT code", "energy_above_hull_meV_per_atom": 47, "magnetic_order": "none"}, "notes_on_the_results": {"notes": ["Within 1.5 eV of the Fermi level the density of states, per eV and atom and averaged over about 0.1 eV, is highest (1.06) at +0.40 eV. Within 1.5 eV of the Fermi level it is lowest (0.44) at −0.65 eV.", "The remaining notes are on the crystal's structure and ground state.", "Another structure of this formula, one from Alexandria in space group R-3m, lies 15 meV per atom below the crystal."]}, "run_times": {"this_property": ["Our DFT code, r²SCAN single point with density of states (6 atoms, 13×13×13 k-mesh, 24×24×24 k-mesh for the density of states): 62 s on 16 vCPUs (AMD EPYC)."]}}